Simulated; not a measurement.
{"formula": "Hf2TiNiRh2Al3", "space_group": "Amm2", "property": "optical response and colour of a metal", "method": {"name": "r²SCAN", "program": "dft", "known_error": "In our tests on 21 metals, its reflectance near 633 nm missed the measured one by 4 percentage points in the median, but by 19 to 28 in copper, TiN and AuAl₂, and in an earlier test by 38 in VN."}, "notes": ["The spectrum is that of independent particles, without local fields or spin–orbit coupling. The free electrons' damping isn't calculated, but taken as 0.1 eV. The transitions between bands are smeared by 0.1 eV, and their lifetimes, which would smooth peaks and dips, are left out.", "A reflectance is a flat surface's at normal incidence, and the colour is that of its mirror reflection in daylight. They and ε are means over polarisations. The film is free-standing and has that mean ε, and the sunlight is AM1.5G. The sphere is far smaller than the wavelength, and a value for a range is a mean over photon energy.", "The lowest plasmon is taken as the first energy at which ε₁ rises through zero with an ε₂ under 2, or under 5 if that zero is sharp. The strongest peak of energy loss can lie far higher. Over 8 eV ε₁ often grazes zero, so the plasmon can be many eV wide, and another zero could have counted. Its energy hasn't been tested against measurement."], "values": {"unscreened_plasma_energy_of_free_electrons_eV": 2.17, "least_unscreened_plasma_energy_over_polarisations_eV": 1.2, "polarisation_of_plasmon_and_onset": "along a", "lowest_plasmon_eV": 17.07, "interband_onset_eV": null, "reflectance_percent": {"450 nm": 52, "550 nm": 55, "633 nm": 53, "650 nm": 53}, "permittivity_at_633_nm": {"ε1": 5.7, "ε2": 24}, "interband_ε2": {"0.5 eV": 28, "0.75 eV": 29, "1 eV": 45, "1.25 eV": 41, "1.5 eV": 32, "2 eV": 24, "3 eV": 16, "5 eV": 9.3}, "colour_CIELAB": {"L*": 79, "a*": -1, "b*": 2, "C*": 2}, "sunlight_absorbed_by_an_opaque_piece_percent": 43, "daylight_through_a_10_nm_film_percent": 19, "width_of_hyperbolic_range_eV": 0.0, "absorption_of_a_small_sphere_in_water_um2_per_um3": {"400 to 700 nm": 12, "700 to 1350 nm": 3.9}, "mean_interband_ε2_from_800_to_2500_nm": 37}, "structure": {"cell": {"a": 3.197, "b": 12.367, "c": 7.189}, "sites": [["Hf", "4d", 0, 0.1992, 0], ["Ti", "2a", 0, 0, 0.4065], ["Ni", "2a", 0, 0, 0.8054], ["Rh", "4e", 0.5, 0.1628, 0.3048], ["Al", "2b", 0.5, 0, 0.0631], ["Al", "4e", 0.5, 0.1237, 0.6706]], "relaxed_in": "r²SCAN", "starting_structure": "a calculated one from the Open Quantum Materials Database"}, "ground_state": {"method": "r²SCAN", "program": "dft", "energy_above_hull_meV_per_atom": 31, "magnetic_order": "none"}, "notes_on_the_results": {"notes": ["The free electrons' plasma energy is 2.17 eV (3.3 along a, 1.4 along b and 1.2 along c). The plasmon is given for light polarised along a, where the crystal conducts best. That polarisation's ε₁ first rises through zero at 0.78 eV, but with an ε₂ of 43 that is too damped to count as a plasmon. The lowest zero that is sharp, or has little loss, is the plasmon at 17.07 eV.", "Up to 8 eV, the mean ε₂ of the transitions between bands has a local peak of 51 at 1.1 eV. For light polarised along a, the ε₂ of the transitions between bands is already over 1 at 0.3 eV, the lowest energy that is looked at, so no onset is given. A clear window, in which it stays under 1 just above the plasmon, is looked for only where the plasmon lies under 5 eV.", "At 633 nm, depending on the polarisation, it reflects 50% along a, 54% along b and 56% along c, a contrast of 6 points.", "The absorption of a small sphere of it in water has no strong, clear peak between 0.5 and 5 eV, but rises to 55 μm² per μm³ by 5 eV. The sphere's plasmon needs ε₁ near −3.5 and a small ε₂.", "From 2.20 eV to 3.29 eV, ε₁ is negative for one polarisation and positive for another, and that is the widest of several such stretches. But to count as hyperbolic it has to be larger in size than ε₂ in both, and no such range is 0.05 eV wide. Within that stretch it comes nearest at 2.56 eV, where ε is 4.6 + 20i along a, 0.75 + 18i along b and −3.4 + 20i along c."]}, "run_times": {"this_property": ["r²SCAN single point with independent-particle optics (9 atoms, 420 k-points, 210-point k-mesh for the optics, 138 bands, k·p interpolation between the k-points): 85 s on 4 vCPUs (AMD EPYC)."]}}